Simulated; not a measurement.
{"formula": "Cs2Se2Cl", "space_group": "C2/m", "property": "electric field gradients and quadrupole couplings", "method": {"name": "r²SCAN+rVV10", "program": "dft", "known_error": "These runs use's own PAW data, which differ from the ground state's."}, "notes": ["The gradients are for atoms at rest. Vzz is the tensor's principal value of largest size. A coupling is the size of eQVzz/h, for the isotope's tabulated quadrupole moment Q (Stone, IAEA, INDC(NDS)-0833, 2021). A site's number counts its element's sites in the structure's order."], "caution": "The crystal's structure or ground state is in some doubt; see the notes after the results.", "structure": {"cell": {"a": 17.342, "b": 4.732, "c": 11.472, "beta": 122.91}, "sites": [["Cs", "4i", 0.0588, 0, 0.216], ["Cs", "4i", 0.1803, 0, 0.7544], ["Se", "4i", 0.2911, 0, 0.4938], ["Se", "4i", 0.4535, 0, 0.5552], ["Cl", "4i", 0.1603, 0, 0.0395]], "relaxed_in": "r²SCAN+rVV10", "starting_structure": "a calculated one from the Alexandria database"}, "values": {"sites": {"Cs1": {"Vzz_1e21_V_per_m2": 10.1, "asymmetry": 0.42, "isotope": "133Cs", "quadrupole_coupling_size_MHz": 0.838, "highest_NQR_line_MHz": 0.176}, "Cs2": {"Vzz_1e21_V_per_m2": -6.23, "asymmetry": 0.72, "isotope": "133Cs", "quadrupole_coupling_size_MHz": 0.517, "highest_NQR_line_MHz": 0.105}, "Se1": {"Vzz_1e21_V_per_m2": -49.8, "asymmetry": 0.1}, "Se2": {"Vzz_1e21_V_per_m2": 55.9, "asymmetry": 0.2}, "Cl": {"Vzz_1e21_V_per_m2": -0.26, "asymmetry": 0.15, "Vzz_axis": "at 61° to its shortest bond (to Cs)", "isotope": "35Cl", "quadrupole_coupling_size_MHz": 0.522, "highest_NQR_line_MHz": 0.262}}}, "ground_state": {"method": "r²SCAN+rVV10", "program": "dft", "energy_above_hull_meV_per_atom": 106, "magnetic_order": "none"}, "notes_on_the_results": {"notes": ["By Löwdin's projections in the DFT code, Cl's p orbital along the axis of Vzz holds 1.83 electrons, and the two across it 1.84 each on average. These counts move charge from anions to cations, so they compare only between sites with like neighbours, and to about 0.03 electron. In our tests an imbalance of under 0.2 electron followed the gradient poorly.", "At Cs1, Cs2, Se1 and Se2, a coarser mesh of k-points may change the gradient by up to a quarter, or by 0.04 × 10²¹ V/m² where it is small.", "The remaining notes are on the crystal's structure and ground state.", "The ground state's bands, in r²SCAN+rVV10, touch or overlap only slightly, and that functional can close a real gap."]}, "run_times": {"this_property": ["r²SCAN+rVV10 single point with electric field gradients (10 atoms, 1,080 k-points): 35 s on 16 vCPUs (Intel Xeon).", "r²SCAN+rVV10 single point with electric field gradients on a coarser k-mesh as a check (10 atoms, 540 k-points): 2.6 min on 4 vCPUs (Intel Xeon).", "r²SCAN+rVV10 single point (10 atoms, 108 k-points): 9 s on 16 vCPUs (AMD EPYC).", "Together these used 22 vCPU-minutes."]}}